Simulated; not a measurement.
{"formula": "Cu2FeAsO6", "space_group": "P1", "property": "band gap", "method": {"name": "HSE06, without phonons or spin–orbit coupling", "program": "dft", "known_error": "In our tests on 44 magnetic insulators of 3d metals, HSE06 missed the measured gap, mostly an edge of absorption, by 0.7 eV on average, and was usually too wide."}, "notes": ["Whether the gap is direct is judged in the zone of the magnetic cell, which is twice as large as the crystal's primitive cell and folds its bands.", "Excitations within a partly filled d shell can absorb light far below this gap.", "The remaining notes are on the crystal's structure and ground state.", "r²SCAN binds monovalent Cu in oxides too weakly against divalent Cu and the metal, by about 0.1 eV for each Cu atom in our test against measurement. So it makes Cu₂O unstable against CuO and Cu, though the real one is stable.", "r²SCAN+U can choose the wrong magnetic order, or give one to a crystal that really has none."], "caution": "The crystal's structure or ground state is in some doubt; see the notes after the results.", "structure": {"cell": {"a": 4.975, "b": 5.032, "c": 5.251, "alpha": 65.07, "beta": 62.46, "gamma": 60.73}, "sites": [["Cu", "1a", 0, 0, 0], ["Cu", "1a", 0.4921, 0.4928, 0.5268], ["Fe", "1a", 0.2091, 0.2179, 0.3807], ["As", "1a", 0.6939, 0.7022, 0.91], ["O", "1a", 0.0596, 0.7973, 0.7101], ["O", "1a", 0.3337, 0.5888, 0.1964], ["O", "1a", 0.423, 0.0446, 0.7225], ["O", "1a", 0.5984, 0.9301, 0.1666], ["O", "1a", 0.7968, 0.4544, 0.6879], ["O", "1a", 0.906, 0.3305, 0.1799]], "relaxed_in": "r²SCAN+U (U = 2.5 eV on Fe)", "starting_structure": "a calculated one from the Alexandria database"}, "values": {"band_gap_eV": 2.72, "gap_type": "indirect", "least_direct_gap_eV": 2.84, "sizes_of_the_largest_moments_within_atomic_spheres_μB": {"Fe": 3.96, "Cu": 0.76, "O": 0.2}}, "ground_state": {"method": "r²SCAN+U", "program": "dft", "energy_above_hull_meV_per_atom": 99, "band_gap_eV": 0.64, "magnetic_order": "antiferromagnetic"}, "notes_on_the_results": {"notes": ["The remaining notes are on the crystal's structure and ground state.", "The crystal's relaxation began in space group R3 with 10 atoms in the primitive cell, and didn't keep that symmetry.", "Against the structure on which the magnetic orders were first compared, the lowest one's relaxation strains the crystal by up to 3.8% and shifts atoms by up to 0.11 Å."]}, "run_times": {"this_property": ["HSE06 single point with band energies (20 atoms, 40 k-points, bands at 6 k-points, spin-polarised): 2.2 min on 16 vCPUs (AMD EPYC)."]}}